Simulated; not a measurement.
{"formula": "Rb2BaUTe4", "space_group": "P2/m", "property": "orbital make-up of the electronic states", "method": {"name": "r²SCAN+rVV10, with Löwdin's projections of the states", "program": "our DFT code", "known_error": "In our tests on 61 crystals, our DFT code and VASP agreed within 0.05 eV on a centre and 1 point on a share nine times in ten, but another choice of orbitals often changes a share by 10 to 60% of itself, and typically moves a centre by 0.1 eV, or by 0.3 for an early metal's d and 0.7 for a metal's p."}, "notes": ["Our DFT code projects the states on free atoms' orbitals, made orthogonal by Löwdin's method, and our own script averages over energy, so counts and shares are approximate.", "The remaining notes are on the crystal's structure and ground state.", "A partly filled 5f shell has several states in r²SCAN, and a calculation can end in one that is up to 0.1 eV per atom above the lowest, with another gap and another ranking of the magnetic orders.", "The ground state's moments on uranium are the spins alone, without the orbital moments that spin–orbit coupling brings. The real moments on uranium, and their order, may be quite different, or they may vanish.", "Spin–orbit coupling, which is left out, splits the 5f bands of uranium, and may change the band gap markedly.", "r²SCAN+rVV10 can choose the wrong magnetic order, or give one to a crystal that really has none."], "caution": "The crystal's structure or ground state is in some doubt; see the notes after the results.", "values": {"filled_shells": null, "shares_of_the_band_edges_percent": null}, "structure": {"cell": {"a": 8.372, "b": 4.746, "c": 8.784, "beta": 107.77}, "sites": [["Rb", "1a", 0, 0, 0], ["Rb", "1e", 0.5, 0.5, 0], ["Ba", "1f", 0, 0.5, 0.5], ["U", "1g", 0.5, 0, 0.5], ["Te", "2m", 0.2731, 0, 0.7121], ["Te", "2n", 0.2903, 0.5, 0.296]], "relaxed_in": "r²SCAN+rVV10", "starting_structure": "a calculated one from the Alexandria database"}, "ground_state": {"method": "r²SCAN+rVV10", "program": "our DFT code", "energy_above_hull_meV_per_atom": 15, "magnetic_order": "antiferromagnetic"}, "notes_on_the_results": {"notes": ["A run for this analysis departs from the ground state's: the bands overlap by at least 0.25 eV where they had a gap of 0.45, though this report still divides filled states from empty ones at the valence-band top. So one of the two isn't converged, or they are in different states. For that reason its figures, which follow, don't count as the crystal's values. Filled states per atom, of the shells that this analysis covers, with their centre, and in brackets their mean energies around the 10% and the 90% mark: Rb 4p, 6.0 electrons at −11.86 eV (−12.26 to −11.15); Ba 5p, 6.0 electrons at −13.48 eV (−13.58 to −12.73); U 6d, 2.3 electrons at −3.50 eV (−10.60 to −1.95); U 5f, 3.3 electrons at −1.11 eV (−2.01 to −0.17); Te 5s, 1.8 electrons at −10.57 eV (−11.44 to −10.17); Te 5p, 4.9 electrons at −2.17 eV (−3.18 to −1.37). Energies are from the valence-band top, and states are counted down to −12 eV, or −17 for Rb 4p, Ba 5p, U 6d, Te 5s and Te 5p. A shell may have gaps between its marks, and a little weight in a distant band can pull either one far out. The d shell of U is wide enough to take in part of its neighbours' states, so its count can be too high. In reality the 5f states of U are much changed by spin–orbit coupling and by correlation, which are left out, so their figures are only a rough guide.", "A run for this analysis departs from the ground state's: the bands overlap by at least 0.25 eV where they had a gap of 0.45, though this report still divides filled states from empty ones at the valence-band top. So one of the two isn't converged, or they are in different states. For that reason its figures, which follow, don't count as the crystal's values. States within 0.3 eV of the valence-band top: 67% U 5f, 25% Te 5p, 3% Ba 5d, 1% U 6d and 1% Te 5s. The highest filled state itself is 51% U 5f, 46% Te 5p and 2% Ba 5d. The d shell of Ba is wide enough to take in part of its neighbours' states, so its share can be too high. States within 0.3 eV of the conduction-band bottom: 71% U 5f, 22% Te 5p, 3% Ba 5d, 1% Te 5s and 3% in other orbitals. The lowest empty state itself is 78% U 5f, 15% Te 5p, 4% Ba 5d, 1% Te 5s and 3% in other orbitals. The analysis covers only Ba 5d, U 6d, U 5f, Te 5s and Te 5p, so any other shell, such as the s of Rb, Ba and U, counts among the other orbitals, however large its part. In reality the 5f states of U are much changed by spin–orbit coupling and by correlation, which are left out, so their figures are only a rough guide.", "The remaining notes are on the crystal's structure and ground state.", "In r²SCAN+rVV10, a gap as narrow as this crystal's is often half the real one, or less."]}, "run_times": {"this_property": ["Our DFT code, r²SCAN+rVV10 single point with density of states, 2 runs (16 atoms, 72 k-points, 336-point k-mesh for the density of states, spin-polarised): 4.9 to 5.0 min each on 16 vCPUs (Intel Xeon).", "Our DFT code, r²SCAN+rVV10 single point with density of states, 2 runs (16 atoms, 135 k-points, 336-point k-mesh for the density of states, spin-polarised): 11 to 12 min each on 32 vCPUs (Intel Xeon).", "Our DFT code, r²SCAN+rVV10 single point with density of states, with its SCF unconverged, 2 runs (16 atoms, 135 k-points, 336-point k-mesh for the density of states, spin-polarised): 6.3 to 24 min each on 16 vCPUs.", "Together these used 23 vCPU-hours.", "Of these, the runs added for the analysis of the shells (methods run: r²SCAN+rVV10) used 14 vCPU-hours.", "Of these, the runs added for the analysis of the band edges (methods run: r²SCAN+rVV10) used 9.1 vCPU-hours.", "A calculation may also rest on runs that weren't added for it."]}}